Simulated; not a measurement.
{"formula": "MgF2", "space_group": "P4_2/mnm", "property": "point defect", "of": {"defect": "Cl on F's site"}, "method": {"name": "r²SCAN supercell at one k-point, searched from several starting structures in PBEsol, corrected for its size, and set against HSE06's band edges, with the energies of the states that are stable or nearly so from a larger supercell of 192 atoms", "program": "VASP 6.6.1, with our DFT code for the band edges and the permittivity, and pydefect 0.10.1 for the correction", "known_error": "This sort of defect wasn't checked systematically, but donors' levels deeper than 0.1 eV were 0.4 eV from measured ones on average, and anion vacancies' 0.6 eV; formation energies were 0.5 eV off for Schottky and Frenkel pairs, nearly all in halides, and a like calculation of neutral oxygen vacancies was 0.8 eV off; those tests had no larger supercell."}, "notes": ["Charges from +4 to −2 were calculated, in a supercell of 78 atoms whose images lie 9.7 Å apart. There, at one mean-value k-point, away from Γ, VASP relaxed 33 defect structures with PBEsol, and then, with r²SCAN, the best at each charge that the defect held. A relaxation stops, often at its first step in the second functional, once it is predicted to gain under 4 meV more in the first or 8 meV in the second, and that gain is counted. One that runs out of steps may have up to 50 meV left. The size correction (after Kumagai and Oba) uses a static permittivity of 4.6 to 5.4 by axis.", "The remaining notes are on the crystal's structure and ground state.", "The gap of a halide in r²SCAN is typically 25 to 35% too narrow, by our tests."], "caution": "Some of these results are doubtful; see the notes after them.", "values": {"host_band_gap_eV": 9.47, "stable_charges": [3, 2, 1, 0], "transition_levels": [{"charges": "+3/+2", "above_valence_band_eV": 0.03, "below_conduction_band_eV": 9.44}, {"charges": "+2/+1", "above_valence_band_eV": 1.05, "below_conduction_band_eV": 8.43}, {"charges": "+1/0", "above_valence_band_eV": 1.62, "below_conduction_band_eV": 7.85}], "formation_energy_with_fermi_level_at_valence_band_top_eV": {"+3": -1.39, "+2": -1.36, "+1": -0.32, "0": 1.31}, "formation_energy_with_fermi_level_in_mid_gap_eV": 1.31, "growth_for_these_energies": {"favours_the_defect": "most", "chemical_potentials_from_elements_at_0_K_eV": {"Cl": -3.25, "F": -5.75}, "in_equilibrium_with": ["solid MgCl₂ from the Materials Project"]}, "unpaired_electrons": {"+3": 1, "+2": 0, "+1": 1, "0": 0}, "capture_of_a_carrier": {"charge_before": 1, "captures": "electron", "zero_phonon_line_eV": 7.85, "relaxation_energy_eV": null, "mean_phonon_energy_meV": null, "huang_rhys_factor": null, "classical_barrier_to_nonradiative_capture_eV": null, "emission_peak_if_radiative_eV": null, "emission_width_at_300_K_eV": null}}, "structure": {"cell": {"a": 4.622, "c": 3.046}, "sites": [["Mg", "2a", 0, 0, 0], ["F", "4f", 0.3029, 0.3029, 0]], "relaxed_in": "r²SCAN", "starting_structure": "a measured one from the Crystallography Open Database"}, "ground_state": {"method": "r²SCAN", "program": "our DFT code", "energy_above_hull_meV_per_atom": 0, "magnetic_order": "none"}, "notes_on_the_results": {"notes": ["Aligned by the mean electrostatic potential, HSE06's valence-band top lies 1.12 eV below r²SCAN's, and its conduction-band bottom 0.31 eV above r²SCAN's, whose gap is 8.04 eV with the supercell's settings. Unless it is said below, a deep level stays put while those edges move, so its depth changes by that edge's shift.", "With r²SCAN, VASP also relaxed the states that are stable or nearly so in a larger supercell, of 192 atoms whose images lie 13.1 Å apart, and corrected them likewise. That changed their energies by +0.08 eV at +3, +0.13 eV at +2, +0.06 eV at +1 and +0.01 eV at 0. The results include those changes, while the structures, the relaxation that follows a capture and any other state's energy are the first cell's. Counting from the valence-band top, the first cell alone gave (+2/+1) at 1.12 eV; (+1/0) at 1.68 eV.", "At a charge of 0, it has 3 Mg at 2.25 to 2.29 Å, where F had 3 Mg at 1.99 Å. At a charge of +1, with one unpaired electron and 70% of the atoms' spin on one Cl, it has 3 Mg at 2.34 to 2.41 Å and 7 F at 2.73 to 2.82 Å, where F had 3 Mg at 1.99 Å and 7 F at 2.58 to 2.81 Å. At a charge of +2, it has 2 F at 1.85 Å, where F had 3 Mg at 1.99 Å, and lies 1.8 Å off the site, and one Mg atom has moved 1.8 Å away from the defect's site. At a charge of +3, with one unpaired electron and 55% of the atoms' spin on one Cl, it has 2 F at 1.77 Å, where F had 3 Mg at 1.99 Å, and lies 1.8 Å off the site, and one Mg atom has moved 2.0 Å away from the defect's site.", "At a charge of +1 the defect can capture an electron from the conduction-band bottom, which frees 7.85 eV. The energy that the atoms then give to phonons is too sensitive to the small forces that were left on the initial structure, so it isn't given, and nor is what follows from it. Any error in HSE06's gap passes into these energies.", "That near the valence-band top, and at so high a charge, (+3/+2) may not lie in the gap at all, given the error of the correction for the cell's size.", "Where this defect's charge is +4, +3 or +2, an atom has left its site, or a carrier lies some way off, so the defect has no clear centre. The size correction's point charge is then put at whichever of several places, among the defect's parts, makes the correction largest. One point charge describes so extended a defect only roughly, so those energies and their levels are less sure.", "Cl₂ and F₂ are taken as no richer than at 1000 K and 1 bar, and all else is at 0 K. With the Fermi level near enough to the valence-band top its energy may be below zero, and if so it would form until it had pushed the Fermi level back.", "The size correction reaches 3.8 eV in the first supercell, so the energy at a charge of +3 and +2 is less sure. The level (+3/+2) lies inside r²SCAN's own valence band, and would leave the gap if it moved with that edge to HSE06's. The level (+2/+1) lies inside r²SCAN's own valence band, and would leave the gap if it moved with that edge to HSE06's. By this method, the last hole at a charge of +3 and +2 is bound hardly more deeply, if at all, than one that traps itself in the perfect crystal, which gains 1.42 eV with its self-interaction avoided. So it may belong or pass to the host, and those charges may not be stable. An electron that might trap itself beside it wasn't sought. Only the nearest neighbours are listed, so longer bonds may be left out. HSE06 often makes so wide a gap too narrow, by a few tenths of an eV or, in the widest, by over 2 eV, so levels may lie further from one edge or both than is given, and one just inside the true gap may be missed. The edges' error also passes into the formation energies of charged states, and of those with a shallow or localised carrier.", "At one or more charges, the potentials at the distant atoms, on which the correction for the supercell's size is aligned, disagree among themselves. So that correction is unusually uncertain there, and the values that it's likeliest to spoil aren't given."]}, "run_times": {"this_property": ["Our DFT code, r²SCAN single point (6 atoms, 128 k-points): 5 s on 4 vCPUs (Intel Xeon).", "Our DFT code, HSE06 single point with band energies (6 atoms, 108 k-points, bands at 3 k-points): 8 s on 16 vCPUs (Intel Xeon).", "Our DFT code, r²SCAN single point with band energies (6 atoms, 490 k-points, bands at 4 k-points): 4 s on 4 vCPUs (AMD EPYC 9R45).", "Our DFT code, r²SCAN DFPT Γ-point phonons, permittivity and Born charges with their ground state (6 atoms, 128 k-points, 128-point k-mesh for the density and further k-points of its own for the field's response): 30 s on 4 vCPUs (Intel Xeon).", "pydefect, finite-size charge corrections, 38 runs: 2 to 4 s each on 4 vCPUs, summing to 1.8 min.", "Its runs, timed or not, include those on the perfect crystal, and any on an element, but not those behind its hull of competing phases."]}}